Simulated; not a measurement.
{"formula": "BaSrTeS", "space_group": "R3m", "property": "band gap under pressure", "method": {"name": "r²SCAN+rVV10, from cells of slightly less and more volume with the shape and atoms relaxed, at 0 K", "program": "dft", "known_error": "In our tests of r²SCAN on nine mostly stiff crystals without moments, the gap's dE/d ln V was on average 1.0 eV from the measured one and its dE/dP 7 meV per GPa, though a soft crystal's error per GPa can be many times that."}, "notes": ["The slopes leave out spin–orbit coupling, which can change them.", "The remaining notes are on the crystal's structure and ground state.", "The gap in r²SCAN+rVV10 is typically 20 to 30% too narrow, by our tests.", "With spin–orbit coupling a gap in r²SCAN+rVV10 is usually too narrow, so it needn't be nearer the real one than the gap without."], "structure": {"cell": {"a": 4.596, "c": 22.72}, "sites": [["Ba", "3a", 0, 0, 0], ["Sr", "3a", 0, 0, 0.4846], ["Te", "3a", 0, 0, 0.2372], ["S", "3a", 0, 0, 0.7459]], "relaxed_in": "r²SCAN+rVV10", "starting_structure": "a calculated one from the Alexandria database"}, "values": {"gap_slope_with_pressure_meV_per_GPa": -60.4, "gap_slope_with_log_volume_eV": 2.47, "least_direct_gap_slope_with_log_volume_eV": 2.05, "hydrostatic_bulk_modulus_GPa": 40.9}, "ground_state": {"method": "r²SCAN+rVV10", "program": "dft", "energy_above_hull_meV_per_atom": 75, "band_gap_eV": 1.9, "band_gap_with_spin_orbit_eV": 1.67, "magnetic_order": "none"}, "notes_on_the_results": {"notes": ["With 2% less and more volume (steps of 0.02 in ln V), and the shape and atoms relaxed, the pressure changes by +0.85 and −0.78 GPa, which is a bulk modulus of 40.9 GPa. Each 1% of volume changes a by 0.34% and c by 0.31%.", "The r²SCAN+rVV10 gap changes by −50 meV when squeezed and by +49 meV when stretched, so dE/d ln V is 2.47 eV and dE/dP is −60.4 meV per GPa.", "The least direct gap changes by −42 meV when squeezed and by +40 meV when stretched, so its dE/d ln V is 2.05 eV and its dE/dP is −50.1 meV per GPa."]}, "run_times": {"this_property": ["r²SCAN+rVV10 relaxation in a fixed cell, 5 runs (4 atoms, 256 k-points): from 13 s (1 step) to 20 s (3 steps) on 4 vCPUs, summing to 81 s.", "r²SCAN+rVV10 single point with band energies, 3 runs (4 atoms, 64 k-points, bands at 39 k-points): 9 to 11 s each on 4 vCPUs (AMD EPYC), summing to 30 s.", "Together these used 7.4 vCPU-minutes."]}}